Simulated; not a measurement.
{"material": "amorphous Mg₁O₀.₆₁N₀.₂₆ on Si₃Ge", "family": "amorphous insulators on silicon, germanium and other cubic channels", "design": {"channel": "Si3Ge", "host": "Mg", "guest": null, "share": 0.4, "nitrogen": 0.3}, "what": "one periodic stack of amorphous Mg₁O₀.₆₁N₀.₂₆ and Si₃Ge(001), with two interfaces", "formula": "Mg85Ge24N26O62Si64", "method": "A stack is periodic, with two abrupt interfaces on Si₃Ge(001), and has no native oxide, interlayer, hydrogen or fixed charge. The insulator has just enough extra anions to take the electrons of the faces' cut bonds. The channel is an unstrained, ordered cell of eight atoms, and not a random alloy. The insulator was melted and quenched between the faces by the learned potential PET-MAD, with every mass set to 25 u, under restraints that keep the channel whole, its back bonds free of anions, the anions apart and the film unpolarised. Then r²SCAN relaxed it for up to about eight steps at one k-point, with the channel's inner planes held, and lined up the two sides by the potentials at their atoms. The insulator's edges are medians over 6 cells of the glass alone, which PET-MAD quenched and r²SCAN relaxed. They are from PBE0 with 1/ε∞ of exact exchange, in one snapshot of PET-MAD's zero-point and 300 K vibrations. The channel's edges are HSE06's at r²SCAN's lattice, with the valence edge raised as spin–orbit coupling raises r²SCAN's. The code is our DFT code, but for the channel's lattice and spin–orbit shift and the glass's ε∞, which are VASP's.", "check_against_measurements": {"summary": "This method failed its check, against internal photoemission from one group on 12 channels and photoemission from seven groups on silicon. Between channels, a change in the insulator's conduction edge over the channel's valence edge was 0.68 eV off (root mean square), where 0.5 was allowed and predicting no change gives 0.70. A change of insulator was 0.69 eV off for electrons, against 0.64, and 0.87 for holes, against 0.92. Without silica, both were about twice as far off as predicting no change. Against internal photoemission, the conduction edges of insulators other than silica lay 0.5 eV too low on silicon, on average, and 0.5 eV too high on germanium. Barriers for holes were 0.7 eV too high on average, and Al₂O₃'s and HfO₂'s on silicon 0.9 to 2.3 eV too high. Nine of the alloy channels weren't compared, SiGe among them. The channel's gap, which the barrier for electrons subtracts, is unchecked, as are the density, the permittivity and the bonds.", "properties": {}}, "caveats": ["The potential feels no long-range field, and it sets where the ions near the interface end up, and so the interface's dipole. Melting eight pairs again in r²SCAN moved their mean barriers by up to 0.7 eV, and the standard errors leave that out.", "A stack has a gap if r²SCAN gives it over 0.3 eV at its one k-point. The others are averaged in, and the mean is unsound if they are the majority.", "By our own rule, a cell is partly crystallised if its cations' strongest Bragg peak is over half a perfect crystal's. Glassy ones have 0.15 to 0.4 of it, and some lie between.", "The hybrid's gaps of these glasses can miss those of real films by about 2 eV either way. Silica's is 9.9 eV against a measured 8.9 (Afanas'ev and Stesmans, 2000)."], "against_photoemission": "This very pair wasn't compared. In the check's MgO on Si, the insulator's conduction edge over the channel's valence edge is 0.80 eV below one group's measured value, and the barrier for holes is 0.31 eV above what follows from that group's gap of the insulator. Nitrogen moves the valence edge, and this design may miss by another amount.", "this_stack": {"electron_barrier_ev": 1.273, "hole_barrier_ev": 1.066, "r2scan_gap_at_one_k_point_ev": 0.3}, "mean_of_all_stacks": {"electron_barrier_ev": 0.567, "hole_barrier_ev": 1.772, "percent_with_a_gap": 60.0}, "partly_crystallised": false, "strongest_bragg_peak_of_the_cations": 0.189, "mean_atom_of_the_channel_faces": {"bonds_to_insulator_anions": 1.875, "bonds_to_insulator_cations": 0.375, "bonds_along_the_face": 0.125, "share_with_under_four_bonds": 0.0}, "largest_force_left_ev_angstrom": 0.058, "quench_ps": 14.1, "structure_from_learned_potential": {"lattice_angstrom": [[10.99, 0.0, 0.0], [0.0, 10.99, 0.0], [0.0, 0.0, 33.578]], "sites_fractional": [["Si", 0.0376, 0.0249, 0.4156], ["Si", 0.2447, 0.2379, 0.4072], ["Si", 0.0318, 0.5542, 0.4112], ["Si", 0.2124, 0.6991, 0.4084], ["Si", 0.5184, 0.013, 0.4124], ["Si", 0.7312, 0.2238, 0.4164], ["Si", 0.5388, 0.5202, 0.4148], ["Si", 0.7335, 0.7374, 0.4082], ["Ge", 0.1187, 0.3806, 0.3712], ["Si", 0.3791, 0.1199, 0.3685], ["Ge", 0.1274, 0.8702, 0.3718], ["Si", 0.3814, 0.6184, 0.372], ["Ge", 0.6301, 0.3682, 0.3703], ["Si", 0.8783, 0.122, 0.3743], ["Ge", 0.6173, 0.8719, 0.3683], ["Si", 0.8815, 0.6359, 0.3674], ["Si", 0.9959, 0.2493, 0.3297], ["Ge", 0.2519, 0.9979, 0.3277], ["Si", 0.0016, 0.7558, 0.3266], ["Ge", 0.2532, 0.499, 0.3284], ["Si", 0.5002, 0.25, 0.3281], ["Ge", 0.7532, 0.9991, 0.3293], ["Si", 0.4936, 0.7471, 0.3278], ["Ge", 0.7545, 0.5003, 0.3284], ["Si", 0.1236, 0.1264, 0.2864], ["Si", 0.3764, 0.3736, 0.2864], ["Si", 0.1236, 0.6264, 0.2864], ["Si", 0.3764, 0.8736, 0.2864], ["Si", 0.6236, 0.1264, 0.2864], ["Si", 0.8764, 0.3736, 0.2864], ["Si", 0.6236, 0.6264, 0.2864], ["Si", 0.8764, 0.8736, 0.2864], ["Si", 0.9986, 0.0014, 0.2464], ["Si", 0.2514, 0.2486, 0.2464], ["Si", 0.9986, 0.5014, 0.2464], ["Si", 0.2514, 0.7486, 0.2464], ["Si", 0.4986, 0.0014, 0.2464], ["Si", 0.7514, 0.2486, 0.2464], ["Si", 0.4986, 0.5014, 0.2464], ["Si", 0.7514, 0.7486, 0.2464], ["Ge", 0.1236, 0.3736, 0.2055], ["Si", 0.3764, 0.1264, 0.2055], ["Ge", 0.1236, 0.8736, 0.2055], ["Si", 0.3764, 0.6264, 0.2055], ["Ge", 0.6236, 0.3736, 0.2055], ["Si", 0.8764, 0.1264, 0.2055], ["Ge", 0.6236, 0.8736, 0.2055], ["Si", 0.8764, 0.6264, 0.2055], ["Si", 0.9986, 0.2486, 0.1636], ["Ge", 0.2514, 0.0014, 0.1636], ["Si", 0.9986, 0.7486, 0.1636], ["Ge", 0.2514, 0.5014, 0.1636], ["Si", 0.4986, 0.2486, 0.1636], ["Ge", 0.7514, 0.0014, 0.1636], ["Si", 0.4986, 0.7486, 0.1636], ["Ge", 0.7514, 0.5014, 0.1636], ["Si", 0.1236, 0.1264, 0.1227], ["Si", 0.3764, 0.3736, 0.1227], ["Si", 0.1236, 0.6264, 0.1227], ["Si", 0.3764, 0.8736, 0.1227], ["Si", 0.6236, 0.1264, 0.1227], ["Si", 0.8764, 0.3736, 0.1227], ["Si", 0.6236, 0.6264, 0.1227], ["Si", 0.8764, 0.8736, 0.1227], ["Si", 0.9967, 0.0017, 0.0836], ["Si", 0.2397, 0.2626, 0.0827], ["Si", 0.0026, 0.4963, 0.0809], ["Si", 0.259, 0.7455, 0.0807], ["Si", 0.4995, 0.9959, 0.0847], ["Si", 0.7526, 0.2513, 0.0831], ["Si", 0.4934, 0.5062, 0.0808], ["Si", 0.7525, 0.7482, 0.0826], ["Ge", 0.1229, 0.3817, 0.0321], ["Si", 0.37, 0.1295, 0.0513], ["Ge", 0.123, 0.873, 0.045], ["Si", 0.3833, 0.6316, 0.0327], ["Ge", 0.6257, 0.3787, 0.0437], ["Si", 0.8814, 0.1318, 0.0421], ["Ge", 0.616, 0.8625, 0.0422], ["Si", 0.8821, 0.6269, 0.0423], ["Si", 0.0209, 0.214, 0.9954], ["Ge", 0.2437, 0.0165, 0.0078], ["Si", 0.0096, 0.7485, 0.0023], ["Ge", 0.2301, 0.5439, 0.9862], ["Si", 0.5047, 0.2315, 0.0118], ["Ge", 0.7266, 0.0189, 0.0064], ["Si", 0.5406, 0.7231, 0.9884], ["Ge", 0.7431, 0.5162, 0.0011], ["Mg", 0.5063, 0.9816, 0.9603], ["Mg", 0.696, 0.8682, 0.6402], ["N", 0.5016, 0.4647, 0.46], ["Mg", 0.505, 0.3933, 0.6925], ["Mg", 0.373, 0.6619, 0.7205], ["O", 0.1242, 0.1085, 0.9848], ["Mg", 0.3032, 0.5463, 0.7935], ["Mg", 0.565, 0.3662, 0.7856], ["N", 0.476, 0.0797, 0.677], ["O", 0.791, 0.4365, 0.9585], ["Mg", 0.7732, 0.4669, 0.6626], ["N", 0.655, 0.6179, 0.4283], ["O", 0.6688, 0.7138, 0.7744], ["O", 0.9658, 0.508, 0.558], ["N", 0.7109, 0.5445, 0.6064], ["Mg", 0.7775, 0.4917, 0.4557], ["N", 0.7913, 0.3019, 0.4556], ["O", 0.7522, 0.7508, 0.8895], ["O", 0.7529, 0.5605, 0.5109], ["Mg", 0.4596, 0.111, 0.5445], ["O", 0.3296, 0.977, 0.9664], ["O", 0.0903, 0.7688, 0.6896], ["Mg", 0.7016, 0.8836, 0.7562], ["O", 0.9662, 0.7854, 0.5141], ["N", 0.2916, 0.6374, 0.6198], ["Mg", 0.8621, 0.3364, 0.7456], ["Mg", 0.2081, 0.7699, 0.5812], ["Mg", 0.3731, 0.7969, 0.6434], ["Mg", 0.1431, 0.7334, 0.748], ["Mg", 0.6686, 0.6512, 0.7169], ["O", 0.2168, 0.5475, 0.8459], ["N", 0.1729, 0.332, 0.6008], ["Mg", 0.3043, 0.0369, 0.9098], ["O", 0.3351, 0.8297, 0.7006], ["Mg", 0.385, 0.8107, 0.4901], ["Mg", 0.3555, 0.0638, 0.6305], ["N", 0.3091, 0.915, 0.602], ["O", 0.1367, 0.1373, 0.425], ["Mg", 0.177, 0.931, 0.69], ["N", 0.8297, 0.9744, 0.796], ["Mg", 0.5766, 0.1483, 0.6328], ["O", 0.5045, 0.4013, 0.9031], ["Mg", 0.4983, 0.2739, 0.4587], ["Mg", 0.3319, 0.3014, 0.57], ["O", 0.9506, 0.7292, 0.7504], ["N", 0.4593, 0.4751, 0.8179], ["Mg", 0.1107, 0.1595, 0.6113], ["O", 0.0157, 0.3612, 0.8793], ["N", 0.9721, 0.5223, 0.4564], ["Mg", 0.5729, 0.8041, 0.8889], ["N", 0.9681, 0.5352, 0.6541], ["N", 0.1412, 0.8168, 0.8081], ["O", 0.5757, 0.0212, 0.7579], ["Mg", 0.7954, 0.8926, 0.851], ["O", 0.4405, 0.286, 0.9728], ["O", 0.1348, 0.9513, 0.9065], ["Mg", 0.5249, 0.5938, 0.6318], ["O", 0.7486, 0.8254, 0.6971], ["Mg", 0.6141, 0.3701, 0.6012], ["Mg", 0.5859, 0.6025, 0.4918], ["Mg", 0.1164, 0.826, 0.4866], ["O", 0.0543, 0.2625, 0.5041], ["O", 0.8837, 0.0226, 0.8839], ["Mg", 0.4478, 0.1507, 0.776], ["O", 0.5071, 0.2832, 0.7398], ["O", 0.0196, 0.9768, 0.462], ["O", 0.7891, 0.8217, 0.4421], ["Mg", 0.7193, 0.0551, 0.9055], ["Mg", 0.0865, 0.7843, 0.925], ["Mg", 0.863, 0.8992, 0.4843], ["N", 0.4861, 0.6944, 0.5323], ["N", 0.0538, 0.2777, 0.7383], ["Mg", 0.9715, 0.3383, 0.4608], ["O", 0.1985, 0.1021, 0.6627], ["N", 0.6489, 0.3092, 0.6585], ["Mg", 0.793, 0.1949, 0.6618], ["Mg", 0.0471, 0.1604, 0.6906], ["N", 0.2584, 0.5098, 0.9353], ["Mg", 0.7296, 0.2253, 0.5111], ["O", 0.7243, 0.9602, 0.9562], ["Mg", 0.1412, 0.2533, 0.8595], ["O", 0.945, 0.8203, 0.9648], ["Mg", 0.3436, 0.3538, 0.9309], ["Mg", 0.0792, 0.6633, 0.8343], ["O", 0.7854, 0.1791, 0.7191], ["Mg", 0.8271, 0.6242, 0.7764], ["Mg", 0.8935, 0.0931, 0.752], ["Mg", 0.9033, 0.4048, 0.8345], ["O", 0.5475, 0.7754, 0.6205], ["O", 0.595, 0.1216, 0.9926], ["O", 0.7183, 0.2291, 0.9074], ["N", 0.8139, 0.2602, 0.8081], ["O", 0.7598, 0.2882, 0.5658], ["O", 0.4748, 0.9427, 0.4538], ["Mg", 0.9545, 0.8687, 0.5691], ["Mg", 0.0199, 0.3869, 0.6266], ["O", 0.4516, 0.1868, 0.5958], ["Mg", 0.9318, 0.6129, 0.5095], ["N", 0.6131, 0.1276, 0.4291], ["Mg", 0.6564, 0.6913, 0.5713], ["Mg", 0.1204, 0.5064, 0.8949], ["N", 0.7937, 0.5088, 0.7276], ["O", 0.3087, 0.0915, 0.7478], ["Mg", 0.215, 0.2056, 0.489], ["Mg", 0.4316, 0.9659, 0.7214], ["O", 0.2894, 0.1453, 0.5354], ["Mg", 0.3844, 0.5608, 0.8729], ["Mg", 0.775, 0.7852, 0.9465], ["Mg", 0.1764, 0.4059, 0.7201], ["N", 0.5422, 0.2057, 0.8254], ["O", 0.1186, 0.6752, 0.9781], ["N", 0.7942, 0.045, 0.5153], ["Mg", 0.3328, 0.1912, 0.6974], ["O", 0.9225, 0.5772, 0.8218], ["Mg", 0.4546, 0.8421, 0.5706], ["Mg", 0.9333, 0.8477, 0.7036], ["Mg", 0.9996, 0.0466, 0.9275], ["O", 0.2781, 0.4431, 0.5298], ["O", 0.9578, 0.2126, 0.9517], ["O", 0.0233, 0.6582, 0.8917], ["N", 0.0306, 0.9974, 0.7276], ["N", 0.6574, 0.6329, 0.9717], ["Mg", 0.4918, 0.0547, 0.8574], ["O", 0.0936, 0.119, 0.8251], ["O", 0.731, 0.0546, 0.6197], ["Mg", 0.1077, 0.3985, 0.5464], ["Mg", 0.6111, 0.0266, 0.4877], ["Mg", 0.9893, 0.8848, 0.7807], ["Mg", 0.1148, 0.6601, 0.6443], ["Mg", 0.8658, 0.1463, 0.5869], ["O", 0.5474, 0.9603, 0.5408], ["Mg", 0.656, 0.4913, 0.9207], ["Mg", 0.9027, 0.6274, 0.6041], ["O", 0.3373, 0.9695, 0.8533], ["Mg", 0.6885, 0.301, 0.8549], ["O", 0.7819, 0.8178, 0.5865], ["O", 0.3862, 0.7072, 0.7773], ["O", 0.2407, 0.8513, 0.5255], ["Mg", 0.2908, 0.447, 0.6326], ["Mg", 0.7089, 0.9682, 0.5633], ["O", 0.293, 0.2457, 0.8867], ["Mg", 0.4289, 0.3232, 0.8529], ["O", 0.0398, 0.7463, 0.5992], ["Mg", 0.1577, 0.961, 0.8466], ["Mg", 0.5304, 0.6488, 0.8061], ["Mg", 0.6069, 0.162, 0.7122], ["O", 0.5163, 0.5819, 0.6926], ["Mg", 0.9531, 0.5916, 0.7093], ["Mg", 0.7957, 0.4582, 0.5572], ["O", 0.4495, 0.446, 0.6], ["Mg", 0.3749, 0.5658, 0.5621], ["O", 0.32, 0.3693, 0.6862], ["O", 0.6353, 0.9554, 0.8636], ["Mg", 0.5575, 0.2397, 0.9296], ["O", 0.9535, 0.2163, 0.6398], ["Mg", 0.8673, 0.331, 0.9185], ["Mg", 0.1417, 0.1249, 0.7654], ["Mg", 0.2109, 0.9994, 0.5569], ["O", 0.7724, 0.4554, 0.877], ["O", 0.2133, 0.5675, 0.7416], ["O", 0.5558, 0.1968, 0.5065], ["O", 0.4895, 0.0839, 0.9145], ["N", 0.0268, 0.0472, 0.5698], ["Mg", 0.9142, 0.1155, 0.8338], ["Mg", 0.3333, 0.8093, 0.8228], ["O", 0.4598, 0.7153, 0.8576], ["Mg", 0.3284, 0.4536, 0.4754], ["N", 0.3113, 0.2911, 0.448], ["Mg", 0.857, 0.6152, 0.8747], ["Mg", 0.9755, 0.1009, 0.5143], ["O", 0.2454, 0.74, 0.4543], ["O", 0.5162, 0.8062, 0.9485], ["Mg", 0.6847, 0.1044, 0.8]]}, "structure_after_r2scan": {"lattice_angstrom": [[10.99, 0.0, 0.0], [0.0, 10.99, 0.0], [0.0, 0.0, 33.578]], "sites_fractional": [["Si", 0.0341, 0.0238, 0.4139], ["Si", 0.2391, 0.2375, 0.4089], ["Si", 0.0297, 0.5546, 0.4111], ["Si", 0.2099, 0.6966, 0.4086], ["Si", 0.5149, 0.0142, 0.4127], ["Si", 0.7289, 0.2237, 0.4171], ["Si", 0.5364, 0.5214, 0.4145], ["Si", 0.7331, 0.7378, 0.4078], ["Ge", 0.1169, 0.3813, 0.3707], ["Si", 0.3765, 0.1225, 0.3688], ["Ge", 0.127, 0.8688, 0.3711], ["Si", 0.3794, 0.6189, 0.3712], ["Ge", 0.628, 0.3689, 0.3696], ["Si", 0.8747, 0.122, 0.3734], ["Ge", 0.6158, 0.8743, 0.3677], ["Si", 0.8805, 0.635, 0.3663], ["Si", 0.9949, 0.2487, 0.3297], ["Ge", 0.2517, 0.9983, 0.328], ["Si", 0.0012, 0.755, 0.3262], ["Ge", 0.2522, 0.4987, 0.3279], ["Si", 0.4988, 0.2487, 0.3279], ["Ge", 0.752, 0.0001, 0.3286], ["Si", 0.4938, 0.7467, 0.3278], ["Ge", 0.7539, 0.5002, 0.3282], ["Si", 0.1236, 0.1264, 0.2864], ["Si", 0.3764, 0.3736, 0.2864], ["Si", 0.1236, 0.6264, 0.2864], ["Si", 0.3764, 0.8736, 0.2864], ["Si", 0.6236, 0.1264, 0.2864], ["Si", 0.8764, 0.3736, 0.2864], ["Si", 0.6236, 0.6264, 0.2864], ["Si", 0.8764, 0.8736, 0.2864], ["Si", 0.9986, 0.0014, 0.2464], ["Si", 0.2514, 0.2486, 0.2464], ["Si", 0.9986, 0.5014, 0.2464], ["Si", 0.2514, 0.7486, 0.2464], ["Si", 0.4986, 0.0014, 0.2464], ["Si", 0.7514, 0.2486, 0.2464], ["Si", 0.4986, 0.5014, 0.2464], ["Si", 0.7514, 0.7486, 0.2464], ["Ge", 0.1236, 0.3736, 0.2055], ["Si", 0.3764, 0.1264, 0.2055], ["Ge", 0.1236, 0.8736, 0.2055], ["Si", 0.3764, 0.6264, 0.2055], ["Ge", 0.6236, 0.3736, 0.2055], ["Si", 0.8764, 0.1264, 0.2055], ["Ge", 0.6236, 0.8736, 0.2055], ["Si", 0.8764, 0.6264, 0.2055], ["Si", 0.9986, 0.2486, 0.1636], ["Ge", 0.2514, 0.0014, 0.1636], ["Si", 0.9986, 0.7486, 0.1636], ["Ge", 0.2514, 0.5014, 0.1636], ["Si", 0.4986, 0.2486, 0.1636], ["Ge", 0.7514, 0.0014, 0.1636], ["Si", 0.4986, 0.7486, 0.1636], ["Ge", 0.7514, 0.5014, 0.1636], ["Si", 0.1236, 0.1264, 0.1227], ["Si", 0.3764, 0.3736, 0.1227], ["Si", 0.1236, 0.6264, 0.1227], ["Si", 0.3764, 0.8736, 0.1227], ["Si", 0.6236, 0.1264, 0.1227], ["Si", 0.8764, 0.3736, 0.1227], ["Si", 0.6236, 0.6264, 0.1227], ["Si", 0.8764, 0.8736, 0.1227], ["Si", 0.9973, 0.0015, 0.0837], ["Si", 0.2399, 0.2624, 0.0826], ["Si", 0.0029, 0.4958, 0.0807], ["Si", 0.2586, 0.7461, 0.0809], ["Si", 0.4996, 0.9957, 0.0848], ["Si", 0.7522, 0.2519, 0.0832], ["Si", 0.4942, 0.5052, 0.0808], ["Si", 0.7525, 0.7483, 0.0826], ["Ge", 0.1233, 0.3818, 0.0312], ["Si", 0.3706, 0.129, 0.0516], ["Ge", 0.1242, 0.8742, 0.0448], ["Si", 0.3839, 0.6327, 0.0329], ["Ge", 0.6266, 0.3789, 0.0433], ["Si", 0.8809, 0.1316, 0.0423], ["Ge", 0.6158, 0.8634, 0.0417], ["Si", 0.8827, 0.6276, 0.0424], ["Si", 0.0203, 0.2127, 0.9959], ["Ge", 0.2447, 0.0175, 0.0076], ["Si", 0.0125, 0.7478, 0.0024], ["Ge", 0.2339, 0.5446, 0.9861], ["Si", 0.5049, 0.2315, 0.012], ["Ge", 0.7271, 0.0197, 0.0068], ["Si", 0.5402, 0.7249, 0.9889], ["Ge", 0.7444, 0.5174, 0.0012], ["Mg", 0.5053, 0.982, 0.9604], ["Mg", 0.6946, 0.8659, 0.6407], ["N", 0.499, 0.4644, 0.4591], ["Mg", 0.5083, 0.3896, 0.6935], ["Mg", 0.375, 0.6588, 0.7214], ["O", 0.1227, 0.1071, 0.9851], ["Mg", 0.3057, 0.5477, 0.7948], ["Mg", 0.566, 0.3651, 0.786], ["N", 0.4771, 0.0737, 0.6778], ["O", 0.7934, 0.441, 0.958], ["Mg", 0.7731, 0.465, 0.6627], ["N", 0.653, 0.6183, 0.4258], ["O", 0.6703, 0.7115, 0.7755], ["O", 0.9599, 0.5153, 0.5562], ["N", 0.7079, 0.5424, 0.6062], ["Mg", 0.7737, 0.4916, 0.4552], ["N", 0.7885, 0.3024, 0.4556], ["O", 0.753, 0.7471, 0.891], ["O", 0.7472, 0.5591, 0.5099], ["Mg", 0.4595, 0.1107, 0.5456], ["O", 0.329, 0.9815, 0.9655], ["O", 0.0895, 0.7647, 0.6894], ["Mg", 0.7015, 0.8814, 0.7576], ["O", 0.9636, 0.7883, 0.5132], ["N", 0.2873, 0.6342, 0.6189], ["Mg", 0.8616, 0.3333, 0.7473], ["Mg", 0.2052, 0.7691, 0.5812], ["Mg", 0.3706, 0.7908, 0.6432], ["Mg", 0.1444, 0.7313, 0.7478], ["Mg", 0.6692, 0.6482, 0.7179], ["O", 0.2175, 0.547, 0.8464], ["N", 0.171, 0.3342, 0.6036], ["Mg", 0.3058, 0.0441, 0.909], ["O", 0.3345, 0.8253, 0.7007], ["Mg", 0.3818, 0.8091, 0.491], ["Mg", 0.3582, 0.0582, 0.6312], ["N", 0.3079, 0.9123, 0.602], ["O", 0.1296, 0.1372, 0.4194], ["Mg", 0.1766, 0.9257, 0.6889], ["N", 0.8314, 0.9728, 0.7965], ["Mg", 0.5789, 0.1455, 0.6345], ["O", 0.5059, 0.4004, 0.9037], ["Mg", 0.4916, 0.2742, 0.4593], ["Mg", 0.3338, 0.2998, 0.575], ["O", 0.9516, 0.7258, 0.7507], ["N", 0.4608, 0.474, 0.8187], ["Mg", 0.1121, 0.1573, 0.6117], ["O", 0.0176, 0.3619, 0.8802], ["N", 0.9673, 0.524, 0.4559], ["Mg", 0.574, 0.8013, 0.89], ["N", 0.9644, 0.5338, 0.654], ["N", 0.1437, 0.8156, 0.8082], ["O", 0.5743, 0.0174, 0.7593], ["Mg", 0.7964, 0.8907, 0.8518], ["O", 0.4405, 0.2851, 0.973], ["O", 0.1364, 0.953, 0.9065], ["Mg", 0.5297, 0.5898, 0.6323], ["O", 0.7479, 0.8212, 0.6976], ["Mg", 0.6135, 0.366, 0.602], ["Mg", 0.5805, 0.6003, 0.4927], ["Mg", 0.1138, 0.8276, 0.4859], ["O", 0.0481, 0.2691, 0.5069], ["O", 0.885, 0.0208, 0.8844], ["Mg", 0.4484, 0.1472, 0.7775], ["O", 0.508, 0.2793, 0.7407], ["O", 0.018, 0.9758, 0.4601], ["O", 0.7876, 0.8226, 0.4413], ["Mg", 0.721, 0.0543, 0.906], ["Mg", 0.0899, 0.7856, 0.9251], ["Mg", 0.8617, 0.9022, 0.4834], ["N", 0.4793, 0.6909, 0.5325], ["N", 0.0536, 0.2746, 0.7378], ["Mg", 0.9685, 0.3407, 0.4627], ["O", 0.201, 0.0983, 0.6629], ["N", 0.6509, 0.3068, 0.6591], ["Mg", 0.794, 0.1921, 0.6644], ["Mg", 0.0511, 0.1532, 0.6914], ["N", 0.2627, 0.5129, 0.9349], ["Mg", 0.7272, 0.2244, 0.5116], ["O", 0.7269, 0.9602, 0.9568], ["Mg", 0.1418, 0.2534, 0.8601], ["O", 0.9478, 0.82, 0.965], ["Mg", 0.3444, 0.3538, 0.9313], ["Mg", 0.0805, 0.6625, 0.8346], ["O", 0.7823, 0.174, 0.7216], ["Mg", 0.8279, 0.6215, 0.7772], ["Mg", 0.8967, 0.0889, 0.7522], ["Mg", 0.9049, 0.4045, 0.8353], ["O", 0.5462, 0.7713, 0.6201], ["O", 0.5967, 0.1234, 0.9923], ["O", 0.7204, 0.2284, 0.9081], ["N", 0.8166, 0.2598, 0.8091], ["O", 0.7593, 0.2871, 0.5658], ["O", 0.4733, 0.9412, 0.4533], ["Mg", 0.9526, 0.8676, 0.5692], ["Mg", 0.0236, 0.378, 0.6346], ["O", 0.4561, 0.1842, 0.5972], ["Mg", 0.9253, 0.6169, 0.5087], ["N", 0.6095, 0.129, 0.4277], ["Mg", 0.6544, 0.6905, 0.5719], ["Mg", 0.1219, 0.5071, 0.8955], ["N", 0.7933, 0.5051, 0.7284], ["O", 0.3092, 0.0898, 0.7488], ["Mg", 0.2217, 0.2479, 0.5001], ["Mg", 0.43, 0.9615, 0.7225], ["O", 0.2891, 0.1482, 0.5395], ["Mg", 0.3843, 0.5599, 0.8739], ["Mg", 0.7764, 0.7848, 0.9478], ["Mg", 0.1813, 0.4015, 0.7229], ["N", 0.5458, 0.2047, 0.826], ["O", 0.1217, 0.6747, 0.9785], ["N", 0.7921, 0.0458, 0.514], ["Mg", 0.3351, 0.1876, 0.698], ["O", 0.9242, 0.5767, 0.8224], ["Mg", 0.4536, 0.8409, 0.5709], ["Mg", 0.9329, 0.8431, 0.704], ["Mg", 0.9995, 0.0437, 0.9285], ["O", 0.2718, 0.4282, 0.5281], ["O", 0.9573, 0.2121, 0.9521], ["O", 0.0258, 0.659, 0.8922], ["N", 0.0325, 0.9926, 0.7278], ["N", 0.6569, 0.6347, 0.9726], ["Mg", 0.4964, 0.0519, 0.8576], ["O", 0.0947, 0.1192, 0.8255], ["O", 0.7319, 0.0526, 0.6202], ["Mg", 0.0994, 0.4048, 0.5513], ["Mg", 0.6091, 0.0257, 0.4881], ["Mg", 0.99, 0.8807, 0.7812], ["Mg", 0.1115, 0.6575, 0.644], ["Mg", 0.8662, 0.1471, 0.5889], ["O", 0.5461, 0.9587, 0.5406], ["Mg", 0.6569, 0.4935, 0.9205], ["Mg", 0.9021, 0.6239, 0.6039], ["O", 0.3394, 0.9708, 0.8527], ["Mg", 0.6909, 0.2997, 0.8555], ["O", 0.779, 0.8177, 0.5857], ["O", 0.3898, 0.7073, 0.7778], ["O", 0.2372, 0.8519, 0.5248], ["Mg", 0.2904, 0.4493, 0.635], ["Mg", 0.7086, 0.9695, 0.5631], ["O", 0.2936, 0.2437, 0.8875], ["Mg", 0.4312, 0.3212, 0.8534], ["O", 0.0375, 0.7451, 0.599], ["Mg", 0.1594, 0.9611, 0.8466], ["Mg", 0.532, 0.6478, 0.8073], ["Mg", 0.6052, 0.1549, 0.7138], ["O", 0.5173, 0.579, 0.693], ["Mg", 0.9524, 0.5873, 0.7097], ["Mg", 0.7925, 0.4583, 0.5573], ["O", 0.4469, 0.4415, 0.6], ["Mg", 0.3707, 0.5621, 0.5632], ["O", 0.3224, 0.3669, 0.6875], ["O", 0.6372, 0.9511, 0.8652], ["Mg", 0.5599, 0.2392, 0.9303], ["O", 0.9546, 0.2095, 0.6419], ["Mg", 0.8679, 0.3312, 0.919], ["Mg", 0.1429, 0.1236, 0.7661], ["Mg", 0.2096, 0.9989, 0.5569], ["O", 0.7735, 0.4549, 0.8772], ["O", 0.217, 0.5652, 0.7426], ["O", 0.5525, 0.1952, 0.506], ["O", 0.4918, 0.0843, 0.9146], ["N", 0.0256, 0.0464, 0.5704], ["Mg", 0.9155, 0.114, 0.8345], ["Mg", 0.3354, 0.8101, 0.8229], ["O", 0.4597, 0.7144, 0.8586], ["Mg", 0.3248, 0.4634, 0.4741], ["N", 0.3023, 0.2944, 0.4494], ["Mg", 0.8596, 0.6143, 0.8756], ["Mg", 0.9759, 0.1038, 0.5152], ["O", 0.2431, 0.7332, 0.4548], ["O", 0.5141, 0.8063, 0.9489], ["Mg", 0.6892, 0.1088, 0.7988]]}, "definitions": "The barrier for holes is the channel's valence edge less the insulator's, and that for electrons is the insulator's conduction edge less the channel's. By our own rule, the glass's valence edge passes over one filled level for every 20 anions, which in oxides usually puts it 0.2 to 0.7 eV under the highest, and with nitrogen can put it further. Its conduction edge passes over up to as many empty levels that are spread over fewer than ten atoms.", "run_times": ["r²SCAN and HSE06 on the channel's crystal in our DFT code (8 atoms): 120 s on 16 vCPUs (Intel Xeon).", "melt, quench and vibrations of the glass with PET-MAD, 6 runs (140 atoms): 3,152 to 3,461 s each on 4 vCPUs (AMD EPYC).", "r²SCAN relaxation of the glass in our DFT code, 6 runs (140 atoms): 93 to 361 s each on 16 vCPUs (AMD EPYC).", "levels of the glass in our DFT code, once with HSE06 and twice with dielectric-dependent PBE0, 6 runs (140 atoms): 344 to 725 s each on 16 vCPUs (AMD EPYC, Intel Xeon).", "melt and quench of the insulator on the channel with PET-MAD, 10 runs (261 atoms): 806 to 1,493 s each on 16 vCPUs (AMD EPYC, Intel Xeon).", "r²SCAN relaxation of the stack in our DFT code, 10 runs (261 atoms): 127 to 696 s each on 16 vCPUs (AMD EPYC, Intel Xeon)."]}